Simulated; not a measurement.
{"formula": "C17H17N3O3", "space_group": "P-1", "property": "orbital make-up of the electronic states", "method": {"name": "r²SCAN+rVV10, with Löwdin's projections of the states", "program": "our DFT code", "known_error": "In our tests on 61 crystals, our DFT code and VASP agreed within 0.05 eV on a centre and 1 point on a share nine times in ten, but another choice of orbitals often changes a share by 10 to 60% of itself, and typically moves a centre by 0.1 eV, or by 0.3 for an early metal's d and 0.7 for a metal's p."}, "notes": ["Our DFT code projects the states on free atoms' orbitals, made orthogonal by Löwdin's method, and our own script averages over energy, so counts and shares are approximate.", "A shell's centre is the mean energy of the middle 80% of its filled states, over all its element's atoms, and its marks are the means around their 10% and 90% points. Its count includes its share of the bonds, so a formally empty shell has one too.", "Energies are from the valence-band top, and states are counted down to −12 eV. A shell may have gaps between its marks, so its centre is a mean and needn't be a level. Weight in a distant band can pull a mark far out, and the centre too.", "The shares of the highest filled and the lowest empty state are means over any states that are degenerate with them. Those within 0.3 eV can differ, since a flatter band nearby can outweigh that state.", "The rest of the states lies in shells that aren't named, such as most elements' outer s, or in no orbital, as between the atoms.", "The remaining notes are on the crystal's structure and ground state.", "In a crystal of molecules, the gap in r²SCAN+rVV10 was typically 35 to 45% narrower than by G₀W₀ in our tests."], "caution": "Some of these results are doubtful; see the notes after them.", "structure": {"cell": {"a": 7.619, "b": 8.573, "c": 10.792, "alpha": 87.69, "beta": 85.12, "gamma": 88.98}, "sites": [["C", "2i", 0.005, 0.204, 0.43], ["C", "2i", 0.0335, 0.7393, 0.4512], ["C", "2i", 0.0508, 0.2865, 0.1017], ["C", "2i", 0.0943, 0.3437, 0.9656], ["C", "2i", 0.1132, 0.8966, 0.6147], ["C", "2i", 0.1914, 0.7864, 0.3844], ["C", "2i", 0.196, 0.0994, -0.002], ["C", "2i", 0.2459, 0.3817, 0.5503], ["C", "2i", 0.2416, 0.7282, 0.2578], ["C", "2i", 0.2933, 0.9589, 0.9598], ["C", "2i", 0.3002, 0.8867, 0.4397], ["C", "2i", 0.3255, 0.8332, 0.0442], ["C", "2i", 0.3375, 0.4696, 0.6437], ["C", "2i", 0.361, 0.9508, 0.8357], ["C", "2i", 0.4247, 0.7046, 1.0013], ["C", "2i", 0.4567, 0.8219, 0.7939], ["C", "2i", 0.4891, 0.6992, 0.8773], ["H", "2i", 0.0202, 0.6237, 0.0843], ["H", "2i", 0.091, 0.72, 0.8725], ["H", "2i", 0.0825, 0.9432, 0.7063], ["H", "2i", 0.1251, 0.2336, 0.374], ["H", "2i", 0.1071, 0.3612, 0.1673], ["H", "2i", 0.1893, 0.4385, 0.956], ["H", "2i", 0.2146, 0.9541, 0.1901], ["H", "2i", 0.2367, 0.4492, 0.4627], ["H", "2i", 0.2702, 0.5807, 0.6625], ["H", "2i", 0.311, 0.2692, 0.531], ["H", "2i", 0.3394, 0.4006, 0.7309], ["H", "2i", 0.3364, 0.0475, 0.7716], ["H", "2i", 0.4238, 0.9236, 0.3902], ["H", "2i", 0.4532, 0.6112, 0.0668], ["H", "2i", 0.4736, 0.4925, 0.6094], ["H", "2i", 0.4322, 0.4, 0.1548], ["H", "2i", 0.5053, 0.8177, 0.6969], ["O", "2i", 0.0705, 0.3522, 0.6068], ["O", "2i", 0.1777, 0.2096, 0.9064], ["O", "2i", 0.2606, 0.5884, 0.2387], ["N", "2i", 0.1301, 0.1296, 0.108], ["N", "2i", 0.2651, 0.8455, 0.169], ["N", "2i", 0.2644, 0.9422, 0.5531]], "relaxed_in": "r²SCAN+rVV10", "starting_structure": "a measured one from the Crystallography Open Database"}, "values": {"filled_shells": {"C 2p": {"electrons_per_atom": 2.7, "centre_eV": -5.26, "lower_mark_eV": -9.8, "upper_mark_eV": -1.4}, "H 1s": {"electrons_per_atom": 0.7, "centre_eV": -5.81, "lower_mark_eV": -10.4, "upper_mark_eV": -2.7}, "O 2p": {"electrons_per_atom": 4.5, "centre_eV": -4.3, "lower_mark_eV": -8.7, "upper_mark_eV": -0.9}, "N 2p": {"electrons_per_atom": 3.7, "centre_eV": -4.27, "lower_mark_eV": -10.1, "upper_mark_eV": -0.7}}, "shares_within_0.3_eV_of_the_valence_band_top_percent": {"C 2p": 56, "N 2p": 30, "O 2p": 10, "H 1s": 3, "the rest": 1}, "shares_within_0.3_eV_of_the_conduction_band_bottom_percent": {"C 2p": 75, "N 2p": 11, "O 2p": 8, "H 1s": 2, "the rest": 4}, "shares_of_the_highest_filled_state_percent": {"C 2p": 55, "N 2p": 31, "O 2p": 10, "H 1s": 3, "the rest": 1}, "shares_of_the_lowest_empty_state_percent": {"C 2p": 77, "N 2p": 9, "O 2p": 7, "H 1s": 3, "the rest": 4}}, "ground_state": {"method": "r²SCAN+rVV10", "program": "our DFT code", "energy_above_hull_meV_per_atom": 210, "magnetic_order": "none"}, "notes_on_the_results": {"notes": ["What a shell has below the lowest energy that is counted, as in the 2s bands of N, O and F, is left out, so its count can be short. That limit may run through a band here, so the marks and centres of H 1s and N 2p may depend on it."]}, "run_times": {"this_property": ["Our DFT code, r²SCAN+rVV10 single point with density of states (80 atoms, 36 k-points, 336-point k-mesh for the density of states): 10 min on 16 vCPUs (Intel Xeon)."]}}